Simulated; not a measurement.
{"formula": "Sr6Pd5O15", "space_group": "C2", "property": "point defect", "of": {"defect": "O vacancy", "site": ["O", "4c", 0.1395, 0.8477, 0.8505]}, "method": {"name": "HSE06 supercell at one k-point, with the atoms held where r²SCAN left them after a search in PBEsol, and corrected for its size", "program": "VASP 6.6.1, with our DFT code for the band gap and the permittivities, and pydefect 0.10.1 for the correction", "known_error": "Seven anion vacancies' levels were 0.5 eV from measured ones on average."}, "notes": ["Only the nearest neighbours are listed, so longer bonds may be left out.", "The remaining notes are on the crystal's structure and ground state.", "In our tests on compounds of Rh, Ir, Pd, Pt or Au with oxygen or a halogen, the gap in r²SCAN was typically 30 to 50% narrower than HSE06's, which may itself be too wide."], "caution": "Some of these results are doubtful; see the notes after them.", "structure": {"cell": {"a": 10.645, "b": 9.627, "c": 7.097, "beta": 98.26}, "sites": [["Sr", "2a", 0, 0, 0], ["Sr", "2b", 0, 0.8209, 0.5], ["Sr", "4c", 0.1719, 0.3314, 0.8392], ["Sr", "4c", 0.1874, 0.4801, 0.3458], ["Pd", "2a", 0, 0.5992, 0], ["Pd", "4c", 0.0963, 0.1616, 0.403], ["Pd", "4c", 0.2065, 0.6687, 0.7898], ["O", "2b", 0, 0.3206, 0.5], ["O", "4c", 0.0328, 0.5903, 0.7254], ["O", "4c", 0.0791, 0.0869, 0.6609], ["O", "4c", 0.1119, 0.2435, 0.1483], ["O", "4c", 0.1395, 0.8477, 0.8505], ["O", "4c", 0.1875, 0.9988, 0.3027], ["O", "4c", 0.1918, 0.5991, 0.0462], ["O", "4c", 0.2275, 0.7345, 0.5205]], "relaxed_in": "r²SCAN", "starting_structure": "a guess, made by putting other elements into another crystal's structure, and relaxing or resizing it with learned potentials"}, "values": {"host_band_gap_eV": 2.55, "stable_charges": null, "transition_levels": [{"charges": "+1/0", "above_valence_band_eV": 0.69, "below_conduction_band_eV": 1.86}, {"charges": "0/-1", "above_valence_band_eV": 1.53, "below_conduction_band_eV": 1.02}, {"charges": "-1/-4", "above_valence_band_eV": null, "below_conduction_band_eV": null}]}, "ground_state": {"method": "r²SCAN", "program": "our DFT code", "energy_above_hull_meV_per_atom": 10, "magnetic_order": "none"}, "notes_on_the_results": {"notes": ["Charges from +2 to −4 were calculated, in a supercell of 52 atoms whose images lie 9.5 Å apart. There, at one mean-value k-point, away from Γ, VASP relaxed 15 defect structures with PBEsol, and then, with r²SCAN, the best at each charge that the defect held. A relaxation stops, often at its first step in the second functional, once it is predicted to gain under 4 meV more in the first or 8 meV in the second, and that gain is counted. One that runs out of steps may have up to 50 meV left. The size correction (after Kumagai and Oba) uses a static permittivity of 15 to 20 by axis. Of three sites it is on the one that is lowest at a charge of 0, by 0.84 and 0.97 eV in PBEsol. Its other charges were started only there, and on another site its levels may differ. Of the eight sites that O has, only three were calculated.", "VASP then ran HSE06 on seven of the defect's structures and on the perfect cell, with the atoms held. Those are the states that were stable in r²SCAN or might become so, and the hybrid hasn't tested any other charge. The valence-band top is the perfect cell's highest level, moved by r²SCAN's step from its k-point to the true top, and the gap of 2.5 eV is HSE06's by our DFT code.", "The study in r²SCAN has these doubts. At a charge of −3, but for the move of the conduction-band bottom to HSE06's, electrons are bound hardly more deeply than in the perfect crystal, if at all, and may lie on the host. So that charge isn't counted. The closed shell at a charge of −2 came out unstable beside a stable open one, from whose structure it wasn't started. So a lower form or spin of it may have been missed, and its energy and levels aren't settled. Whether a charge more negative than −2 is stable isn't known, since that turns on an energy that this method can't give. The hybrid ran only on its structures, so a level beside a charge of −2 and −3 isn't settled here either.", "As the Fermi level rises through the gap, the defect's charge seems to go from +1 to 0, then −1, then −4. (+1/0) lies 0.69 eV above the valence-band top and 1.86 eV below the conduction-band bottom. (0/−1) lies 1.53 eV above the valence-band top and 1.02 eV below the conduction-band bottom. (−1/−4) isn't settled, and came out 1.78 eV above the valence-band top and 0.77 eV below the conduction-band bottom. It takes more than one electron at once (negative U), and there the charge −2 lies 0.37 eV higher and −3 lies 0.01 eV higher.", "Counting from the valence-band top, the study from r²SCAN's energies, in the same gap, has (+2/+1) at 0.28 eV; (+1/0) at 0.97 eV; (0/−1) at 1.72 eV; (−1/−3) at 2.03 eV; (−3/−4) at 2.04 eV. Not all of that study's levels are settled.", "At a charge of 0, its nearest Pd (at first 1.94 Å away) moves about 0.25 Å inwards. At a charge of −1, with one unpaired electron and 55% of the atoms' spin on one Pd, its nearest Pd (at first 1.94 Å away) moves about 0.35 Å inwards. At a charge of +1, with one unpaired electron and 87% of the atoms' spin on one O and two Pd, its nearest Pd (at first 1.94 Å away) moves about 0.3 Å inwards. At a charge of −4, one O atom nearby moves 1.0 Å, to lie between two empty sites, and then has 1 Pd at 2.03 Å and 1 Sr at 2.38 Å, while 3 other O atoms move 0.5 to 0.6 Å.", "At a charge of +2, HSE06 leaves a force of 0.8 eV/Å, net of any in the perfect cell, on an atom of a localised state that misses being stable by 0.43 eV, so that state might gain up to some tenths of an eV by relaxing.", "In the study in r²SCAN, the last electron at a charge of −1 is bound hardly more deeply, if at all, than one that traps itself in the perfect crystal, which gains perhaps 0.74 eV with its self-interaction avoided. So it may belong or pass to the host, and that charge may not be stable. In such a compound of Pd, HSE06's gap may be too wide as well as too narrow, and the levels' depths err with it."]}, "run_times": {"this_property": ["Our DFT code, r²SCAN single point (26 atoms, 30 k-points): 36 s on 4 vCPUs (Intel Xeon).", "Our DFT code, HSE06 single point with band energies (26 atoms, 50 k-points, bands at 1 k-point): 5.1 min on 16 vCPUs (Intel Xeon).", "Our DFT code, r²SCAN single point with band energies (26 atoms, 54 k-points, bands at 4 k-points): 18 s on 16 vCPUs (Intel Xeon).", "Our DFT code, r²SCAN DFPT Γ-point phonons, permittivity and Born charges with their ground state (26 atoms, 75 k-points, further k-points of its own for the field's response): 4.2 min on 16 vCPUs (Intel Xeon).", "pydefect, finite-size charge corrections, 24 runs: 2 to 4 s each on 4 vCPUs, summing to 64 s.", "Its runs, timed or not, include those on the perfect crystal, and the semilocal search for the defect's structures."]}}